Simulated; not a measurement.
{"formula": "Rb3KPd2As2", "space_group": "Pm", "property": "orbital make-up of the electronic states", "method": {"name": "r²SCAN+rVV10, with Löwdin's projections of the states", "program": "our DFT code", "known_error": "In our tests on 61 crystals, our DFT code and VASP agreed within 0.05 eV on a centre and 1 point on a share nine times in ten, but another choice of orbitals often changes a share by 10 to 60% of itself, and typically moves a centre by 0.1 eV, or by 0.3 for an early metal's d and 0.7 for a metal's p."}, "notes": ["Our DFT code projects the states on free atoms' orbitals, made orthogonal by Löwdin's method, and our own script averages over energy, so counts and shares are approximate.", "A shell's centre is the mean energy of the middle 80% of its filled states, over all its element's atoms, and its marks are the means around their 10% and 90% points. Its count includes its share of the bonds, so a formally empty shell has one too.", "Energies are from the Fermi level, and states are counted down to −12 eV, or −17 for Rb 4p, K 3p, As 4s and As 4p. A shell may have gaps between its marks, so its centre is a mean and needn't be a level. Weight in a distant band can pull a mark far out, and the centre too.", "Densities of states are of both spins, and are converged to about 5%, except beside narrow peaks and in dips. Those at the Fermi level are averaged over about 0.1 eV, so beside a steep edge they take in its tail.", "The empty d shells of Rb and K aren't projected on, though those of Ca, Sr and Ba are. So the other atoms' figures take in part of that weight, and can read up to about a fifth higher than they would beside one of those three.", "The rest of the states lies in shells that aren't named, such as most elements' outer s, or in no orbital, as between the atoms. Most metals' empty p shells aren't projected on, so their neighbours' counts and shares take in part of that weight.", "These states are calculated without spin–orbit coupling, which would split Rb 4p.", "The remaining notes are on the crystal's structure and ground state.", "r²SCAN+rVV10 can give a metal moments that are too large, or that the real one lacks, and can choose the wrong order."], "caution": "The crystal's structure or ground state is in some doubt; see the notes after the results.", "structure": {"cell": {"a": 6.325, "b": 5.851, "c": 6.561, "beta": 104.84}, "sites": [["Rb", "1a", 0, 0, 0], ["Rb", "1a", 0.3481, 0, 0.6637], ["Rb", "1b", 0.0626, 0.5, 0.3512], ["K", "1b", 0.7142, 0.5, 0.6814], ["Pd", "2c", 0.5359, 0.2515, 0.176], ["As", "1a", 0.7715, 0, 0.4312], ["As", "1b", 0.2933, 0.5, 0.9222]], "relaxed_in": "r²SCAN+rVV10", "starting_structure": "a calculated one from the Open Quantum Materials Database"}, "values": {"filled_shells": {"Rb 4p": {"electrons_per_atom": 6.0, "centre_eV": -12.21, "lower_mark_eV": -12.6, "upper_mark_eV": -11.9}, "K 3p": {"electrons_per_atom": 6.0, "centre_eV": -15.03, "lower_mark_eV": -15.1, "upper_mark_eV": -15.0}, "Pd 4d": {"electrons_per_atom": 9.4, "centre_eV": -2.31, "lower_mark_eV": -3.6, "upper_mark_eV": -1.2}, "As 4s": {"electrons_per_atom": 1.7, "centre_eV": -10.05, "lower_mark_eV": -10.8, "upper_mark_eV": -7.6}, "As 4p": {"electrons_per_atom": 4.3, "centre_eV": -1.75, "lower_mark_eV": -3.8, "upper_mark_eV": -0.3}}, "states_at_the_fermi_level_per_eV_per_atom": 0.31, "mean_states_per_eV_per_atom_in_ranges_from_the_fermi_level": {"−1.5 to 0 eV": 0.66, "−0.3 to 0 eV": 0.46, "0 to 0.3 eV": 0.42, "0 to 1.5 eV": 0.17}, "shares_at_the_fermi_level_percent": {"As 4p": 56, "Pd 4d": 30, "the rest": 14}, "states_at_the_fermi_level_per_eV_per_atom_of_its_element": {"Pd 4d": 0.38, "As 4s": 0.001, "As 4p": 0.7}}, "ground_state": {"method": "r²SCAN+rVV10", "program": "our DFT code", "energy_above_hull_meV_per_atom": 2, "magnetic_order": "ferromagnetic", "kind_of_order_is_decided_in_this_method": false}, "notes_on_the_results": {"notes": ["Within 1.5 eV of the Fermi level the density of states, per eV and atom and averaged over about 0.1 eV, is highest (0.95) at −1.20 eV. It stays above half of that from −2.68 to −0.18 eV, which reaches beyond those 1.5 eV. Unaveraged, it is under 0.002, as in a gap or a very light band, from about +0.98 to +1.63 eV.", "The remaining notes are on the crystal's structure and ground state.", "The magnetic order is undecided, since a rougher run with opposed spins, which are slight within the atomic spheres, ended near or below parallel spins and wasn't followed up."]}, "run_times": {"this_property": ["Our DFT code, r²SCAN+rVV10 single point with density of states (8 atoms, 6×6×6 k-mesh, 11×11×11 k-mesh for the density of states, spin-polarised): 4.0 min on 16 vCPUs (Intel Xeon)."]}}